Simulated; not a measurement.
{"formula": "Bi2OSe2", "space_group": "P4/nmm", "property": "surface energy and band edges", "of": {"face": "(1 0 2)", "termination": "Bi, with Bi at 0.21 Å and O at 0.80 Å beneath it as cut"}, "method": {"name": "r²SCAN+rVV10 on a slab, with HSE06 for the band edges that are marked so", "program": "dft", "known_error": "In our tests on ten faces, ionisation energies were on average 0.4 eV off in HSE06 and 0.8 in r²SCAN, and up to 1.1 and 1.7 too low (MgO), and seven faces' affinities 0.3 and 0.4 eV off on average, and up to 0.9 and 1.2; the surface energy is untested."}, "notes": ["The band edges are the crystal's own, and leave out the face's states in the gap.", "Layers, chains or molecules can stay where the learned potential left them, with forces under the limit, so the outer atoms' moves are unsure.", "The cut parts a slightly buckled plane of atoms, and a face that ends in the whole plane can have very different values.", "The cut breaks 11.9 Bi–Se (2.91 to 3.21 Å) and 3.0 Bi–O (2.36 Å) bonds per nm², besides 3.0 Bi–Se (3.46 Å) contacts, for the two new faces together.", "The slab is bare and stoichiometric. A learned potential (PET-OMat) chose its cut and starting positions, from which r²SCAN+rVV10 relaxed it, with its middle held. A reconstruction may have been missed.", "The remaining notes are on the crystal's structure and ground state.", "The ground state's two gaps alone don't show whether spin–orbit coupling has inverted the bands.", "Without spin–orbit coupling, the gap in r²SCAN+rVV10 of a compound of Pb, Bi or Po can be far wider than the real one, as it is in PbTe and Bi₂Te₃.", "With spin–orbit coupling a gap in r²SCAN+rVV10 is usually too narrow, unless the bands are inverted, so it needn't be nearer the real one than the gap without."], "caution": "Some of these results are doubtful; see the notes after them.", "structure": {"origin_choice": 2, "cell": {"a": 4.04, "c": 14.621}, "sites": [["Bi", "2c", 0.25, 0.25, 0.0835], ["Bi", "2c", 0.25, 0.25, 0.6365], ["O", "2a", 0.75, 0.25, 0], ["Se", "2c", 0.25, 0.25, 0.3999], ["Se", "2c", 0.25, 0.25, 0.8168]], "relaxed_in": "r²SCAN+rVV10", "starting_structure": "a calculated one from the Materials Project", "slab": {"atoms": 50, "thickness_A": 17.7, "surface_cell": {"a": 4.04, "b": 16.71, "gamma": 90.0}}}, "values": {"surface_energy_J_per_m2": 0.63, "ionisation_energy_eV": 4.38, "electron_affinity_eV": 3.42, "ionisation_energy_hse06_eV": 4.43, "electron_affinity_hse06_eV": 3.33, "gap_at_face_eV": 0.4, "empty_surface_states_below_conduction_bottom_eV": 0.56, "tensile_surface_stress_averaged_over_directions_N_per_m": 1.2, "outer_atoms_move_out_from_slab_middle_A": {"Bi": 0.25}}, "ground_state": {"method": "r²SCAN+rVV10", "program": "dft", "energy_above_hull_meV_per_atom": 32, "magnetic_order": "none"}, "notes_on_the_results": {"notes": ["The surface energy isn't converged with thickness: a thinner slab gives 0.55 J/m².", "The surface stress isn't converged with thickness: a thinner slab gives 0.7 N/m.", "The values leave out spin–orbit coupling, which takes the crystal's gap from 0.96 to 0.38 eV, and can move both band edges. If it inverts the bands, the real face may have states that cross the gap.", "Another cut of this face gives 0.66 J/m²."]}, "run_times": {"this_property": ["The learned potential PET-OMat, first guess at the structure, which DFT may not use (10 atoms): 11 s on 4 vCPUs (AMD EPYC).", "The learned potential PET-OMat, screening and relaxations of candidate slabs, 3 runs (at most 128 atoms): from 30 s (1 face) to 3.4 min (14 faces) on 16 vCPUs, summing to 4.9 min.", "r²SCAN+rVV10 relaxation in a fixed cell (10 atoms, 16 k-points, cell with vacuum, 5 steps): 44 s on 4 vCPUs (AMD EPYC).", "r²SCAN+rVV10 relaxation in a fixed cell, 7 runs (cell with vacuum): from 22 s (20 atoms, 16 k-points, 2 steps) to 19 min (50 atoms, 12 k-points, 7 steps) on 16 vCPUs (AMD EPYC), summing to 55 min.", "r²SCAN+rVV10 single point, 9 runs: from 9 s (10 atoms, 50 k-points) to 1.8 min (30 atoms, 4 k-points, cell with vacuum) on 4 vCPUs, summing to 5.6 min.", "r²SCAN+rVV10 single point, 7 runs (cell with vacuum): from 24 s (30 atoms, 8 k-points) to 2.8 min (50 atoms, 14 k-points) on 16 vCPUs, summing to 10 min.", "r²SCAN+rVV10 single point with band energies, 4 runs (cell with vacuum): from 29 s (20 atoms, 49 k-points, bands at 23 k-points) to 5.0 min (50 atoms, 14 k-points, bands at 21 k-points) on 16 vCPUs, summing to 15 min.", "r²SCAN+rVV10 single point with band energies, 2 runs (10 atoms, bands at 1 k-point): 14 s (36 k-points) and 18 s (98 k-points) on 4 vCPUs (AMD EPYC).", "HSE06 single point with band energies (10 atoms, 98 k-points, bands at 3 k-points): 61 s on 16 vCPUs (AMD EPYC).", "HSE06 single point, 4 runs (cell with vacuum): from 37 s (10 atoms, 16 k-points) to 16 min (30 atoms, 8 k-points) on 16 vCPUs (AMD EPYC), summing to 33 min.", "Together these used 32 vCPU-hours.", "These runs were for 4 cuts of its faces together."]}}